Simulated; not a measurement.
{"formula": "Zr2Cr4Si3C3", "space_group": "C2/c", "property": "band gap", "method": {"name": "HSE06, without phonons or spin–orbit coupling", "program": "dft", "known_error": "In our tests HSE06 closed several narrow gaps, of up to 0.3 eV, and an optical one of 0.75 eV. A zero can also be false where the real crystal has a lower symmetry."}, "notes": ["The remaining notes are on the crystal's structure and ground state.", "r²SCAN puts the magnetic metals Cr, Fe and Co too low in energy beside many of their compounds, so one that has been made can seem unstable, most of all where that element is among its competing phases.", "r²SCAN can give a metal moments that are too large, or that the real one lacks, and can choose the wrong order."], "values": {"band_gap_eV": 0.0}, "structure": {"cell": {"a": 8.902, "b": 5.146, "c": 12.814, "beta": 103.46}, "sites": [["Zr", "8f", 0.0423, 0.0816, 0.8824], ["Cr", "8f", 0.1102, 0.4108, 0.0819], ["Cr", "8f", 0.2257, 0.4187, 0.4181], ["Si", "4e", 0, 0.4323, 0.25], ["Si", "8f", 0.2413, 0.1564, 0.2498], ["C", "4c", 0.25, 0.25, 0], ["C", "8f", 0.086, 0.2578, 0.4999]], "relaxed_in": "r²SCAN", "starting_structure": "a calculated one from the Open Quantum Materials Database"}, "ground_state": {"method": "r²SCAN", "program": "dft", "energy_above_hull_meV_per_atom": 51, "band_gap_eV": 0.0, "magnetic_order": "antiferromagnetic"}, "run_times": {"this_property": ["HSE06 single point with band energies (24 atoms, 54 k-points, bands at 10 k-points, spin-polarised): 2.7 min on 16 vCPUs (AMD EPYC).", "HSE06 single point (24 atoms, 54 k-points, spin-polarised): 96 s on 16 vCPUs (AMD EPYC).", "Together these used 69 vCPU-minutes."]}}